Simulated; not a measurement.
{"formula": "MoCrIr6", "space_group": "P-6m2", "property": "magnetic moments under pressure", "method": {"name": "r²SCAN, from cells of slightly less and more volume with the shape and atoms relaxed, at 0 K", "program": "dft", "known_error": "In our tests of r²SCAN on three strongly magnetic metals, the net moment's fall with pressure was within 12% of the measured one in two of them, but three times too small in YFe₂, and in 29 crystals whose d ln m/d ln V was 1 or more, another meta-GGA found no magnetic order in half, and typically differed by a factor of two in the rest."}, "notes": ["The values leave out spin–orbit coupling.", "The remaining notes are on the crystal's structure and ground state.", "r²SCAN puts the magnetic metals Cr, Fe and Co too low in energy beside many of their compounds, so one that has been made can seem unstable, most of all where that element is among its competing phases.", "r²SCAN can give a metal moments that are too large, or that the real one lacks, and can choose the wrong order."], "structure": {"cell": {"a": 5.464, "c": 4.36}, "sites": [["Mo", "1a", 0, 0, 0], ["Cr", "1d", "1/3", "2/3", 0.5], ["Ir", "3j", 0.4992, 0.5008, 0], ["Ir", "3k", 0.8326, 0.1674, 0.5]], "relaxed_in": "r²SCAN", "starting_structure": "a calculated one from the Open Quantum Materials Database"}, "values": {"log_moment_slope_with_log_volume": 2.75, "hydrostatic_bulk_modulus_GPa": 335}, "ground_state": {"method": "r²SCAN", "program": "dft", "energy_above_hull_meV_per_atom": 23, "magnetic_order": "ferromagnetic"}, "notes_on_the_results": {"notes": ["With 2% less and more volume (steps of 0.02 in ln V), and the shape and atoms relaxed, in the same magnetic order, the pressure changes by +7.04 and −6.36 GPa, which is a bulk modulus of 335 GPa. Each 1% of volume changes a by 0.34% and c by 0.33%.", "The integral of the spin density's size, which is 0.44 μB per atom, changes by −5.54% when squeezed and by +5.47% when stretched, so d ln m/d ln V is 2.75. The net moment changes by −0.027 and +0.024 μB per formula unit."]}, "run_times": {"this_property": ["r²SCAN relaxation in a fixed cell, 5 runs (8 atoms, 972 k-points, spin-polarised): from 14 s (3 steps) to 18 s (2 steps) on 16 vCPUs (AMD EPYC), summing to 78 s."]}}